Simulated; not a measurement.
{"formula": "CaYGa3O7", "space_group": "Cmm2", "property": "large polarons", "method": {"name": "r²SCAN, by Fröhlich's model and Feynman's solution of it, from the band masses, the Born charges and the vibrations at Γ", "program": "dft", "known_error": "In our tests on six simple semiconductors and halides, the electrons' coupling lay within 20% of the value that follows from measurements in five (listed by Devreese, arXiv:cond-mat/0004497) and was half of it in CuCl (whose measured phonon we took from memory), and holes, edges of d or f bands and compounds of Pb, Bi or Po weren't tested."}, "notes": ["Masses are in electron masses, at the polar phonons' energy from each band edge, and α is the Fröhlich coupling. The model leaves out short-range forces, which can trap a carrier whatever its α.", "Here k is in the reciprocal vectors of the cell that is given.", "The remaining notes are on the crystal's structure and ground state.", "The gap in r²SCAN is typically 20 to 30% too narrow, by our tests."], "caution": "Some of these results are doubtful; see the notes after them.", "structure": {"cell": {"a": 11.045, "b": 11.114, "c": 5.171}, "sites": [["Ca", "4e", 0, 0.1597, 0], ["Y", "4d", 0.34, 0, 0.0342], ["Ga", "4c", 0.25, 0.25, 0.5185], ["Ga", "4d", 0.1468, 0, 0.4797], ["Ga", "4e", 0, 0.3559, 0.5549], ["O", "2a", 0, 0, 0.3177], ["O", "2b", 0, 0.5, 0.7343], ["O", "4d", 0.1522, 0, 0.8262], ["O", "4e", 0, 0.3708, 0.2077], ["O", "8f", 0.1248, 0.2853, 0.734], ["O", "8f", 0.2253, 0.1222, 0.3011]], "relaxed_in": "r²SCAN", "starting_structure": "a calculated one from the Materials Project"}, "values": {"electron_frohlich_coupling": null, "electron_polaron_binding_meV": null, "electron_polaron_mass_m_e": null, "hole_frohlich_coupling": null, "hole_polaron_binding_meV": null, "hole_polaron_mass_m_e": null, "mean_longitudinal_polar_phonon_meV": null}, "ground_state": {"method": "r²SCAN", "program": "dft", "energy_above_hull_meV_per_atom": 57, "magnetic_order": "none"}, "notes_on_the_results": {"notes": ["A vibration at Γ is imaginary, at 72i cm⁻¹, so the crystal would distort. That vibration's kinetic energy is 48% O, 27% Y and 25% Ca.", "ε∞ is 3.41. What follows is for the undistorted crystal, and leaves out any vibration that stays imaginary with the long wave's own field. By the others, 1/ε∞ − 1/ε₀, as a mean over directions, is 0.222. The longitudinal polar modes that screen most lie between 20 and 92 meV. One mean stands for them only roughly. Of all this, only ε∞ counts as a value.", "Electrons, at Γ: the conductivity mass is 0.41, and α uses ⟨√m⟩² = 0.41. Summed over the polar modes, α is 2.34, and with a mean phonon of 54 meV the length √(ħ/2mω) is 13.2 Å. The polaron is bound by 130 meV, and its mass is 0.65. None of these numbers for the electrons counts as a value, since the crystal would distort.", "Holes, at Γ: the conductivity mass is 2.1, and α uses ⟨√m⟩² = 2.5, over 2 bands. Summed over the polar modes, α is 5.69, and with a mean phonon of 54 meV the length √(ħ/2mω) is 5.3 Å. The polaron is bound by 341 meV, and its mass is 22. With the band's anisotropy, the coupling is taken to add to the polaron's mass as α = 6.56 would in a round band. The bands' mixing, which is left out, would make the polaron heavier. By direction and band, the masses run from about 0.41 to 12 or more, so one mass stands for them only roughly. The polaron's binding and mass are unsure, since so strongly coupled a carrier may well trap itself and hop, which a large polaron's model doesn't describe. Another valley at the zone-boundary point k = (0, 1, 0), 0.06 eV further from the gap, is left out. None of these numbers for the holes counts as a value, since the crystal would distort."]}, "run_times": {"this_property": ["r²SCAN DFPT Γ-point phonons, permittivity and Born charges with their ground state (24 atoms, 24 k-points, further k-points of its own for the field's response): 2.4 min on 16 vCPUs (Intel Xeon).", "r²SCAN single point with band energies (24 atoms, 24 k-points, bands at 56 k-points): 31 s on 16 vCPUs (Intel Xeon).", "r²SCAN single point with band energies, 3 runs (24 atoms, 24 k-points, bands at 4 k-points): 17 to 24 s each on 4 vCPUs (Intel Xeon), summing to 58 s.", "Together these used 50 vCPU-minutes."]}}